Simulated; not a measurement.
{"material": "amorphous SiO₂/largely crystalline HfO₂ with an oxide layer of 75% Y and 25% La", "family": "dipole layers between amorphous silica and largely crystalline hafnia", "design": {"dopant": "Y", "codopant": "La", "share": 25}, "added_cations_1e14_per_cm2": {"La": 1.81, "Y": 5.44}, "method": "Learned potentials made this structure. NEP89 quenched the two films, and PET-MAD relaxed them, and then, with every mass set to 25 u, melted the middle of the stack at 5000 K, held it at 3200 K for 4.5 ps, cooled it to 1400 K in 9 ps and then to 100 K, and relaxed it. r²SCAN at 500 eV (PAW, Γ point, dipole correction) then relaxed it for up to 12 steps, towards 0.12 eV/Å. Atoms tagged 0 stayed where the potentials put them, and those tagged 2 moved as one body. The undoped stacks' and crystalline oxides' values were calculated beforehand in the DFT code, with the same PAW files. A threshold shift is the vacuum step of a blank, which is the same stack with a layer of HfO₂, less this stack's.", "check_against_measurements": "This method missed its check: for six elements, differences between mean shifts were 0.32 V off, where 0.25 was allowed and predicting no change gives 0.44. That supports a large change's direction, and not its size. The other quantities are unchecked. Measured with Y alone, in other stacks: −0.14 V for 0.1 nm of its oxide, and −0.22 V for 0.7 nm (Zheng et al., IEEE Transactions on Electron Devices, 2022).", "limits": "There is no silicon channel, gate metal or fixed charge, and the layer was put at the interface by hand. The potentials have no explicit long-range electrostatics. PET-MAD's energies favour large dipoles more than r²SCAN's do, so it probably exaggerates differences between layers. The slab's free faces can set its gap. The melt's height is fixed by an assumed volume for each oxide, which the added thickness mostly repeats.", "note": "This is one small glass. Its step scatters from glass to glass by 0.6 to 1.2 V, depending on the layer, so only the mean of many is a prediction. A state's shares are as the DFT code divides it among the atoms, and another division would give other shares.", "zero_of_the_shifts": "The blank only adds HfO₂ to HfO₂, which should shift nothing, yet its vacuum step lies 0.26 ± 0.05 V from that of the stack with no layer, for an unknown cause. So the zero of these shifts is unsure by about that much, and those from the blank were mostly more negative than the measured ones.", "threshold_shift_of_all_cells_V": {"mean": -0.357, "standard_error": 0.072, "cells": 128, "mean_from_the_stack_with_no_layer": -0.092}, "r2SCAN": {"vacuum_step_hafnia_less_silica_eV": -1.499, "slab_gap_eV": 3.175, "highest_filled_state_shares": {"O": 0.95, "Si": 0.02, "Hf": 0.01, "Y": 0.02, "La": 0.0}, "lowest_empty_state_shares": {"O": 0.41, "Si": 0.0, "Hf": 0.58, "Y": 0.0, "La": 0.0}, "threshold_shift_V": 0.006, "largest_force_left_eV_per_angstrom": 0.65, "dopants": {"La": {"effective_coordination_number": 4.61, "oxygen_bond_angstrom": 2.368, "share_of_its_oxygens_on_Si": 0.64, "share_of_its_oxygens_on_Hf": 0.27}, "Y": {"effective_coordination_number": 5.65, "oxygen_bond_angstrom": 2.283, "share_of_its_oxygens_on_Si": 0.48, "share_of_its_oxygens_on_Hf": 0.55}}, "Si_O_Si_bridges": 41, "oxygens_on_one_Si": 14, "O_O_bonds": 0}, "HSE06_on_that_structure": {"vacuum_step_hafnia_less_silica_eV": -1.645, "slab_gap_eV": 4.179}, "structure_from_the_learned_potentials": {"cell_angstrom": [10.5, 10.5, 29.0], "elements": "O Si Si O O Si Si O O Si O O Si O O O O O Si O O O O O O O O O Si O O Si O O O Si Si O O O Si O O O Si O O Si O O Si Si Si O Si O O O O Si O O Si Si Si O Si Si O O O O Hf Hf O Hf Hf O O O Hf Hf O O O O O O O O O O Hf O O O Hf Hf Hf O O O O O O Hf O Hf O O O O O O O O O Hf Hf Hf O O O Hf O O O Hf O O Hf Hf Hf O O Hf O O Hf O O Hf O Hf Y Y O O La Y O O Y Y O O O O O O Y La O O", "tags": "10001011111010010011000010101010111011110000100001011100011010100010011012111211221212221212222112122111222112121122222121111112121121222211112211111111111111111111", "positions_angstrom": [[10.414, 10.349, 10.172], [2.773, 7.508, 6.016], [5.548, 6.995, 6.82], [3.584, 1.217, 7.761], [2.471, 1.927, 10.183], [3.217, 6.475, 8.527], [10.305, 4.986, 10.536], [2.953, 3.459, 12.45], [3.464, 9.927, 9.717], [2.457, 8.646, 10.236], [8.258, 2.453, 9.244], [2.497, 7.604, 7.616], [1.114, 0.834, 14.273], [8.548, 8.969, 5.858], [0.393, 4.509, 6.595], [9.832, 8.797, 12.31], [6.854, 7.806, 7.332], [10.115, 5.268, 8.958], [3.584, 1.058, 9.366], [1.897, 9.202, 11.647], [9.142, 8.653, 8.429], [6.147, 5.694, 6.059], [2.276, 0.732, 5.629], [8.913, 0.657, 7.395], [1.232, 4.254, 10.692], [10.33, 0.14, 5.251], [0.54, 0.617, 12.733], [8.212, 4.478, 7.302], [0.407, 9.888, 11.695], [4.796, 1.503, 5.479], [7.699, 2.078, 11.926], [2.027, 4.667, 6.549], [3.23, 7.211, 10.024], [7.096, 10.019, 12.597], [6.457, 3.85, 10.484], [0.05, 9.358, 8.849], [5.248, 3.448, 9.459], [2.593, 0.246, 14.608], [4.997, 1.828, 9.732], [8.316, 7.038, 13.378], [6.69, 4.342, 6.759], [7.545, 0.778, 5.135], [4.416, 7.71, 5.864], [2.776, 3.269, 6.139], [7.099, 1.09, 13.074], [5.593, 3.934, 7.902], [2.401, 5.958, 5.581], [9.656, 5.201, 7.41], [9.346, 6.672, 6.799], [5.552, 1.51, 13.374], [8.824, 0.057, 5.863], [2.619, 3.435, 10.889], [9.06, 7.328, 11.952], [1.059, 8.273, 9.488], [1.202, 10.078, 5.956], [2.55, 5.073, 8.037], [4.798, 6.534, 8.181], [10.243, 6.311, 11.465], [3.883, 4.128, 10.033], [6.364, 1.635, 5.892], [9.084, 4.075, 11.071], [6.475, 1.238, 7.474], [7.899, 3.076, 10.695], [3.366, 1.736, 6.246], [7.773, 1.135, 8.458], [0.888, 9.844, 7.547], [4.122, 6.951, 13.329], [8.456, 7.984, 7.124], [6.737, 3.186, 5.647], [2.571, 6.473, 13.41], [7.319, 0.009, 9.52], [1.851, 8.677, 5.363], [4.766, 3.437, 19.554], [4.699, 2.232, 23.439], [9.033, 7.167, 18.792], [9.854, 3.468, 17.986], [1.27, 8.631, 19.714], [2.948, 1.083, 23.863], [1.46, 5.728, 16.514], [9.164, 7.525, 15.777], [2.946, 10.149, 22.336], [6.451, 10.148, 22.334], [6.874, 0.23, 20.233], [4.698, 3.485, 21.857], [4.871, 0.975, 16.203], [6.451, 8.775, 23.804], [9.949, 8.774, 23.816], [8.21, 8.737, 21.853], [6.738, 5.859, 17.062], [2.946, 6.336, 23.865], [6.484, 7.478, 19.525], [4.699, 0.76, 22.048], [9.946, 4.894, 22.34], [8.198, 6.013, 22.045], [6.45, 1.083, 23.862], [2.36, 10.302, 20.131], [10.412, 6.943, 17.238], [4.698, 7.482, 23.436], [7.904, 2.049, 20.157], [1.19, 8.736, 21.853], [8.201, 3.487, 21.856], [10.07, 9.779, 20.251], [4.102, 3.957, 17.726], [9.243, 5.158, 17.063], [1.198, 0.764, 22.047], [2.945, 4.896, 22.343], [4.697, 6.01, 22.05], [1.465, 1.584, 19.827], [6.131, 4.992, 20.168], [6.45, 3.524, 23.81], [4.136, 6.449, 17.958], [8.2, 0.763, 22.044], [3.286, 2.216, 19.815], [3.052, 7.847, 20.063], [1.197, 3.485, 21.86], [2.944, 8.776, 23.804], [6.448, 6.335, 23.863], [8.2, 2.23, 23.438], [6.448, 4.896, 22.339], [8.36, 5.707, 15.04], [4.699, 8.735, 21.853], [6.601, 9.554, 15.395], [0.567, 8.868, 17.744], [4.635, 6.821, 19.917], [8.563, 4.083, 19.376], [9.804, 1.898, 19.616], [1.264, 3.612, 18.564], [8.2, 7.482, 23.435], [6.524, 4.723, 14.812], [9.944, 3.522, 23.814], [10.223, 0.174, 17.111], [4.987, 5.53, 16.131], [1.195, 7.483, 23.437], [1.035, 6.599, 19.017], [9.945, 6.331, 23.865], [9.949, 10.144, 22.338], [9.948, 1.079, 23.865], [1.196, 6.011, 22.049], [7.592, 5.813, 18.785], [9.166, 1.997, 16.914], [3.352, 5.042, 20.168], [2.391, 5.325, 18.294], [2.948, 3.525, 23.815], [1.197, 2.229, 23.442], [5.066, 3.85, 13.264], [8.062, 9.04, 19.491], [8.383, 10.091, 17.586], [10.492, 10.421, 15.163], [6.259, 8.909, 10.723], [1.607, 4.73, 14.203], [7.996, 1.101, 14.415], [4.614, 7.062, 14.955], [8.434, 9.202, 14.391], [7.003, 0.959, 16.436], [6.42, 2.471, 18.907], [1.321, 1.068, 17.898], [7.96, 7.527, 10.821], [3.784, 4.176, 15.071], [1.197, 2.374, 14.79], [9.901, 4.874, 14.341], [4.716, 9.991, 14.374], [3.067, 2.125, 16.411], [4.51, 8.452, 12.726], [5.017, 5.842, 12.567]]}, "structure_after_r2SCAN": {"cell_angstrom": [10.5, 10.5, 29.0], "elements": "O Si Si O O Si Si O O Si O O Si O O O O O Si O O O O O O O O O Si O O Si O O O Si Si O O O Si O O O Si O O Si O O Si Si Si O Si O O O O Si O O Si Si Si O Si Si O O O O Hf Hf O Hf Hf O O O Hf Hf O O O O O O O O O O Hf O O O Hf Hf Hf O O O O O O Hf O Hf O O O O O O O O O Hf Hf Hf O O O Hf O O O Hf O O Hf Hf Hf O O Hf O O Hf O O Hf O Hf Y Y O O La Y O O Y Y O O O O O O Y La O O", "tags": "10001011111010010011000010101010111011110000100001011100011010100010011012111211221212221212222112122111222112121122222121111112121121222211112211111111111111111111", "positions_angstrom": [[10.449, 10.439, 10.09], [2.773, 7.508, 6.016], [5.548, 6.995, 6.82], [3.584, 1.217, 7.761], [2.414, 1.928, 10.076], [3.217, 6.475, 8.527], [10.31, 5.024, 10.539], [3.09, 3.351, 12.316], [3.454, 9.908, 9.683], [2.459, 8.64, 10.257], [8.302, 2.427, 9.268], [2.497, 7.604, 7.616], [1.368, 0.954, 14.059], [8.548, 8.969, 5.858], [0.393, 4.509, 6.595], [9.84, 8.98, 12.225], [6.854, 7.806, 7.332], [10.115, 5.268, 8.958], [3.562, 1.028, 9.348], [1.887, 9.268, 11.628], [9.142, 8.653, 8.429], [6.147, 5.694, 6.059], [2.276, 0.732, 5.629], [8.913, 0.657, 7.395], [1.25, 4.285, 10.735], [10.33, 0.14, 5.251], [0.676, 0.842, 12.554], [8.212, 4.478, 7.302], [0.452, 10.044, 11.617], [4.796, 1.503, 5.479], [7.779, 2.075, 12.03], [2.027, 4.667, 6.549], [3.2, 7.193, 10.019], [6.869, 10.152, 12.776], [6.466, 3.739, 10.49], [0.05, 9.358, 8.849], [5.258, 3.391, 9.422], [2.882, 0.405, 14.242], [4.975, 1.789, 9.741], [8.445, 7.139, 13.228], [6.69, 4.342, 6.759], [7.545, 0.778, 5.135], [4.416, 7.71, 5.864], [2.776, 3.269, 6.139], [7.092, 1.198, 13.276], [5.593, 3.934, 7.902], [2.401, 5.958, 5.581], [9.656, 5.201, 7.41], [9.346, 6.672, 6.799], [5.665, 1.892, 13.568], [8.824, 0.057, 5.863], [2.616, 3.403, 10.794], [9.129, 7.491, 11.799], [1.052, 8.285, 9.503], [1.202, 10.078, 5.956], [2.55, 5.073, 8.037], [4.798, 6.534, 8.181], [10.279, 6.443, 11.315], [3.904, 4.101, 9.978], [6.364, 1.635, 5.892], [9.069, 4.122, 11.059], [6.475, 1.238, 7.474], [7.962, 3.018, 10.734], [3.366, 1.736, 6.246], [7.773, 1.135, 8.458], [0.888, 9.844, 7.547], [4.222, 7.018, 12.932], [8.456, 7.984, 7.124], [6.737, 3.186, 5.647], [2.7, 6.523, 13.06], [7.32, 0.044, 9.532], [1.851, 8.677, 5.363], [5.573, 3.377, 18.905], [5.59, 2.183, 22.727], [9.89, 6.848, 18.268], [10.751, 3.19, 17.283], [2.219, 8.562, 19.034], [3.839, 1.034, 23.151], [2.088, 5.521, 15.975], [9.836, 7.304, 15.31], [3.837, 10.1, 21.624], [7.343, 10.099, 21.622], [7.78, 0.039, 19.392], [5.59, 3.436, 21.145], [5.194, 0.565, 16.116], [7.342, 8.726, 23.092], [10.84, 8.725, 23.103], [9.101, 8.688, 21.14], [7.43, 5.647, 16.42], [3.838, 6.287, 23.152], [7.328, 7.291, 18.786], [5.59, 0.711, 21.336], [10.838, 4.845, 21.628], [9.09, 5.964, 21.332], [7.341, 1.034, 23.15], [3.243, 10.254, 19.396], [11.159, 6.77, 16.67], [5.59, 7.433, 22.724], [8.885, 1.866, 19.318], [2.082, 8.687, 21.14], [9.092, 3.438, 21.143], [10.929, 9.713, 19.392], [4.895, 3.946, 17.072], [9.969, 4.882, 16.435], [2.089, 0.714, 21.335], [3.836, 4.846, 21.63], [5.588, 5.961, 21.337], [2.293, 1.587, 19.227], [6.996, 4.882, 19.469], [7.341, 3.475, 23.098], [4.831, 6.469, 17.321], [9.092, 0.714, 21.332], [4.125, 2.193, 19.266], [3.939, 7.792, 19.536], [2.089, 3.436, 21.148], [3.836, 8.726, 23.092], [7.34, 6.286, 23.151], [9.092, 2.181, 22.726], [7.34, 4.847, 21.627], [8.806, 5.595, 14.574], [5.591, 8.686, 21.14], [6.877, 9.11, 15.433], [1.461, 8.682, 17.049], [5.473, 6.743, 19.231], [9.424, 3.844, 18.633], [10.844, 1.98, 19.455], [2.032, 3.579, 18.073], [9.091, 7.433, 22.723], [6.909, 4.818, 14.12], [10.836, 3.473, 23.102], [10.892, -0.133, 16.839], [5.553, 5.539, 15.532], [2.086, 7.434, 22.725], [1.913, 6.556, 18.425], [10.837, 6.282, 23.153], [10.84, 10.095, 21.626], [10.84, 1.03, 23.153], [2.087, 5.962, 21.337], [8.421, 5.544, 18.08], [9.567, 1.504, 17.365], [4.198, 5.011, 19.508], [3.164, 5.22, 17.702], [3.84, 3.476, 23.103], [2.089, 2.18, 22.73], [5.354, 3.98, 12.7], [8.898, 8.728, 18.886], [9.081, 9.516, 16.837], [10.827, 10.43, 14.882], [6.216, 8.984, 10.741], [1.883, 4.703, 13.795], [8.025, 1.034, 14.6], [4.858, 7.166, 14.509], [8.741, 9.118, 14.492], [7.252, 0.472, 16.694], [7.117, 2.313, 18.297], [1.842, 1.205, 17.295], [7.995, 7.68, 10.717], [4.232, 4.338, 14.564], [1.341, 2.444, 14.775], [10.22, 4.747, 13.661], [5.05, 9.552, 14.404], [3.784, 2.142, 15.64], [4.49, 8.558, 12.406], [5.149, 6.02, 12.087]]}, "run_times": ["melt and quench of 2 cells with the learned potential PET-MAD, 64 runs (164 atoms): 2,254 to 5,238 s each on 4 vCPUs (AMD EPYC, Intel Xeon).", "r²SCAN relaxation, 128 runs (164 atoms): 128 to 759 s each on 16 vCPUs (AMD EPYC, Intel Xeon).", "HSE06 single point, 4 runs (164 atoms): 476 to 512 s each on 16 vCPUs (AMD EPYC)."]}